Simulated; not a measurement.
{"formula": "CuSO4·5H2O", "space_group": "P-1", "property": "the gap in a hybrid made for molecules, with unscreened exchange at long range", "method": {"name": "a long-range corrected hybrid, starting from the crystal as relaxed in r²SCAN+rVV10", "program": "dft", "settings": {"hybrid": "CAM-B3LYP"}, "run_in": "CAM-B3LYP", "as_run": ["The DFT code calculated the crystal as relaxed in r²SCAN+rVV10, with no atom moved and in its magnetic order, in CAM-B3LYP, which has 19% exact exchange at short range and 65% at long range, with parameters fitted to molecules."], "in_general": "CAM-B3LYP (Yanai et al., 2004) and LC-ωPBE (Vydrov and Scuseria, 2006) lack a crystal's screening. Spin–orbit coupling and zero-point motion are left out. Allowing for those, in our tests CAM-B3LYP's gaps were 1 to 3 eV too wide in semiconductors and main-group oxides, and LC-ωPBE's 4 to 5, reaching 5 and 7 with partly filled d shells. CAM-B3LYP was within about 1 eV in alkali halides and alkaline-earth fluorides. The DFT code gives the levels and the moments. Our own scripts find the band edges, taking levels between the k-mesh's points from a like hybrid of shorter range."}, "notes": ["The DFT code calculated the crystal as relaxed in r²SCAN+rVV10, with no atom moved and in its magnetic order, in CAM-B3LYP, which has 19% exact exchange at short range and 65% at long range, with parameters fitted to molecules."], "values": {"band_gap_by_CAM-B3LYP_in_eV": 7.95}, "structure": {"cell": {"a": 5.948, "b": 6.005, "c": 10.464, "alpha": 77.26, "beta": 82.44, "gamma": 72.66}, "sites": [["Cu", "1a", 0, 0, 0], ["Cu", "1g", 0, 0.5, 0.5], ["H", "2i", 0.0792, 0.1904, 0.7054], ["H", "2i", 0.1222, 0.3093, 0.0946], ["H", "2i", 0.16, 0.6358, 0.8835], ["H", "2i", 0.2237, 0.788, 0.5136], ["H", "2i", 0.24, 0.6039, 0.6489], ["H", "2i", 0.2988, 0.9026, 0.3063], ["H", "2i", 0.3293, 0.1703, 0.6247], ["H", "2i", 0.333, 0.0974, 0.3737], ["H", "2i", 0.3391, 0.1824, 0.8735], ["H", "2i", 0.4267, 0.8942, 0.8896], ["S", "2i", 0.3813, 0.5109, 0.216], ["O", "2i", 0.0165, 0.7329, 0.9242], ["O", "2i", 0.1356, 0.6929, 0.5789], ["O", "2i", 0.1572, 0.2052, 0.6173], ["O", "2i", 0.2106, 0.7491, 0.1874], ["O", "2i", 0.2909, 0.0345, 0.8967], ["O", "2i", 0.3388, 0.3949, 0.3531], ["O", "2i", 0.3662, 0.3617, 0.1237], ["O", "2i", 0.3699, 0.9248, 0.3797], ["O", "2i", 0.3747, 0.4585, 0.8008]], "relaxed_in": "r²SCAN+rVV10", "starting_structure": "a calculated one from the Materials Project"}, "notes_on_the_results": {"notes": ["Band gap (CAM-B3LYP): 7.95 eV, indirect, from the zone-boundary point k = (0, 0.5, 0.5) to the zone-boundary point k = (0.5, 0.5, 0.5). Both edges belong to the minority spin. The least direct gap within one spin is 7.96 eV, at the zone-boundary point k = (0, 0.5, 0.5). r²SCAN+rVV10's own gap is 1.59 eV, from the zone-boundary point k = (0, 0.5, 0.5) to the zone-boundary point k = (0.5, 0, 0), and its least direct gap within one spin is 1.61 eV. Here k is in the reciprocal axes of the conventional cell.", "Moments in CAM-B3LYP: Cu1 0.81 (0.77 before), Cu2 0.80 (0.74 before) μB, with a net moment of 1.00 μB per formula unit."]}, "run_times": {"this_calculation": ["CAM-B3LYP single point (42 atoms, 24 k-points, spin-polarised): 4.1 min on 16 vCPUs (AMD EPYC).", "The DFT code, double-range-separated hybrid single point with band energies (42 atoms, 24 k-points, bands at 5 k-points, spin-polarised): 12 min on 16 vCPUs (Intel Xeon).", "Together these used 4.3 vCPU-hours."]}}